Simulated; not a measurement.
{"formula": "Zr2Pd9Sb", "space_group": "P4/mmm", "property": "electric field gradients and quadrupole couplings", "method": {"name": "r²SCAN", "program": "our DFT code", "known_error": "In our tests on 74 crystals, 83 quadrupole couplings of various elements lay typically 10% from the measured ones, and within 25% four times in five, though small ones can be far off."}, "notes": ["The gradients are for atoms at rest. Vzz is the tensor's principal value of largest size. A coupling is the size of eQVzz/h, for the isotope's tabulated quadrupole moment Q (Stone, IAEA, INDC(NDS)-0833, 2021). A site's number counts its element's sites in the structure's order.", "Spin–orbit coupling is left out, which can move the gradients at and beside Sb. In our tests it moved some heavy elements' by next to nothing, and Bi's in Bi₂Se₃ by over half."], "caution": "Some of these results are doubtful; see the notes after them.", "structure": {"cell": {"a": 4.003, "c": 12.046}, "sites": [["Zr", "2g", 0, 0, 0.3338], ["Pd", "1c", 0.5, 0.5, 0], ["Pd", "2e", 0, 0.5, 0.5], ["Pd", "2h", 0.5, 0.5, 0.3352], ["Pd", "4i", 0, 0.5, 0.1715], ["Sb", "1a", 0, 0, 0]], "relaxed_in": "r²SCAN", "starting_structure": "a calculated one from the Alexandria database"}, "values": {"sites": {"Zr": {"Vzz_1e21_V_per_m2": -0.41, "asymmetry": 0.0, "isotope": "91Zr", "quadrupole_coupling_size_MHz": 1.74, "highest_NQR_line_MHz": 0.523}, "Pd1": {"Vzz_1e21_V_per_m2": -7.46, "asymmetry": 0.0, "isotope": "105Pd", "quadrupole_coupling_size_MHz": 119, "highest_NQR_line_MHz": 35.7}, "Pd2": {"Vzz_1e21_V_per_m2": -9.29, "asymmetry": 0.33, "isotope": "105Pd", "quadrupole_coupling_size_MHz": 148, "highest_NQR_line_MHz": 43.6}, "Pd3": {"Vzz_1e21_V_per_m2": -10.2, "asymmetry": 0.0, "isotope": "105Pd", "quadrupole_coupling_size_MHz": 162, "highest_NQR_line_MHz": 48.7}, "Pd4": {"Vzz_1e21_V_per_m2": -9.35, "asymmetry": 0.32, "isotope": "105Pd", "quadrupole_coupling_size_MHz": 149, "highest_NQR_line_MHz": 43.9}, "Sb": {"Vzz_1e21_V_per_m2": 5.04, "asymmetry": 0.0, "Vzz_axis": "along c", "isotope": "121Sb", "quadrupole_coupling_size_MHz": 66.2, "highest_NQR_line_MHz": 19.8}}}, "ground_state": {"method": "r²SCAN", "program": "our DFT code", "energy_above_hull_meV_per_atom": 22, "magnetic_order": "none"}, "notes_on_the_results": {"notes": ["By Löwdin's projections, Sb's p orbital along the axis of Vzz holds 1.08 electrons, and the two across it 1.11 each on average. These counts move charge from anions to cations, so they compare only between sites with like neighbours, and to about 0.03 electron. In our tests an imbalance of under 0.2 electron followed the gradient poorly.", "The gradient at Pd1, Pd2, Pd3 and Pd4 is what is left of large parts that cancel. In our repeats of gradients over 0.3 × 10²¹ V/m² that passed our other checks, our DFT code's and VASP's sizes differed by over a quarter at 3 of 36 sites of Pd and 12 of 55 of Pt.", "At Zr, Pd1, Pd2, Pd3 and Pd4, a coarser mesh of k-points may change the gradient by up to a quarter, or by 0.04 × 10²¹ V/m² where it is small."]}, "run_times": {"this_property": ["Our DFT code, r²SCAN single point with electric field gradients (12 atoms, 968 k-points): 15 s on 16 vCPUs (AMD EPYC).", "Our DFT code, r²SCAN single point with electric field gradients (12 atoms, 432 k-points): 20 s on 4 vCPUs (AMD EPYC).", "Our DFT code, r²SCAN single point (12 atoms, 432 k-points): 21 s on 4 vCPUs (AMD EPYC).", "Together these used 6.7 vCPU-minutes."]}}